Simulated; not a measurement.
{"formula": "FeNi2", "space_group": "I4/mmm", "property": "magnetic ground state among collinear orders", "method": {"name": "r²SCAN", "program": "dft", "known_error": "On metals of V to Ni other than oxides and halides in our tests, it told rightly whether a magnet has a net moment or is an antiferromagnet in 82 of 96, made strong magnets' net moments 14% too large on average, and gave moments to 13 of 22 that have no magnetic order. Its competing phases and elements may have used any of our builds. Put on one zero, their energies agreed within 0.13 meV per atom in nine of ten, but about one magnetic run in fifty ended in another state."}, "notes": ["The moments are spins alone, and a site's is that within a sphere whose radius is about 0.4 of its atom's shortest bond.", "Moments that are too large can reverse the polarisation's sign, as they do in iron.", "r²SCAN puts the magnetic metals Cr, Fe and Co too low in energy beside many of their compounds, so one that has been made can seem unstable, most of all where that element is among its competing phases.", "In our tests r²SCAN made most magnetic metals' net moments too large, a few by over half. A weak moment can be several times too large, and even a large one may not be real."], "caution": "Some of these results are doubtful; see the notes after them.", "structure": {"cell": {"a": 2.501, "c": 10.496}, "sites": [["Fe", "2a", 0, 0, 0], ["Ni", "4e", 0, 0, 0.332]], "relaxed_in": "r²SCAN", "starting_structure": "a calculated one from the Alexandria database"}, "values": {"magnetic_order": "ferromagnetic", "kind_of_order_is_decided_in_this_method": true, "net_moment_μB_per_formula_unit": 4.23, "magnetisation_T": 1.5, "site_moments_μB": {"Fe": 2.97, "Ni": 0.75}, "spin_polarisation_at_fermi_level_percent": -55, "list_of_orders": [{"order": "parallel spins", "energy_meV_per_magnetic_atom": 0}, {"order": "spins opposed in none of the Fe–Fe pairs at 2.50 Å and half at 5.54 Å", "energy_meV_per_magnetic_atom": 27}, {"order": "spins opposed in none of the Fe–Fe pairs at 2.50 Å and all at 5.54 Å", "energy_meV_per_magnetic_atom": 54}, {"order": "spins opposed in half of the Fe–Fe pairs at 2.50 Å and 1/4 at 5.54 Å", "energy_meV_per_magnetic_atom": 123}, {"order": "spins opposed in all of the Fe–Fe pairs at 2.50 Å and half at 5.54 Å", "energy_meV_per_magnetic_atom": 163}]}, "measured": ["Measured on FeNi2 (alloy, Fm-3m): saturation moment per atom 1.444 μB (2 K, SQUID)."], "ground_state": {"method": "r²SCAN", "program": "dft", "energy_above_hull_meV_per_atom": 50}, "notes_on_the_results": {"notes": ["By their coarse meshes of k-points, the list's energies can be several meV off.", "The polarisation is averaged over about 0.1 eV, and is negative since it favours the minority spin.", "Another structure of this formula, one from Alexandria in space group I4_1/amd, lies 35 meV per atom below the crystal.", "This is the lowest state found from ten collinear starts. The list's distances and energies, per Fe or Ni atom, are from rougher runs with fewer k-points, on the structure relaxed from parallel spins. With the two compared states relaxed and with the full k-points, the best other state of short period (spins opposed in none of the pairs at 2.50 Å and all at 5.54 Å) lies 51 meV per Fe or Ni atom higher. An order that turns over less often, as with two layers up and two down, or unevenly, as with one spin in four, lies closer to parallel spins, at +27 meV per Fe or Ni atom in the rougher runs, but isn't counted as the best other state. The list leaves out further states, from +127 up."]}}